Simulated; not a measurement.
{"fragment": "CHCHCHC", "formula": "C4H3", "face": "RhAl(110)", "about": "Part of a network of reactions for the thermal atomic layer deposition of RhAl on itself. The slab was cut from the crystal at rev-vdW-DF2's lattice (a = 2.990 Å), and is 6.4 Å thick, with its lowest 50% of atoms held and Al and Rh outermost. In rev-vdW-DF2 it had the lowest surface energy of 8 endings of 5 low-index faces that aren't polar, each in its smallest cell, at chemical potentials midway between those of the film's equilibria with its two neighbouring solids. In rev-vdW-DF2's tests of this slab with Cl, CO and an adatom, a finer k-mesh than the energies' moved an energy of adsorption by up to 0.04 eV (2.3%), a wider cell (where the site was the same) by 0.009 eV (0.5%), and more held layers by 0.06 eV (3.7%), where the percentages are of those energies' mean size.", "method": "Plane-wave PAW DFT. rev-vdW-DF2 made the structures and vibrations, from starts that learned potentials proposed, and r²SCAN+rVV10, optB88-vdW and RPBE are single points on those structures. optB88-vdW is close kin to rev-vdW-DF2, so their agreement shows little, and RPBE has no dispersion, so it binds large fragments too weakly. A star marks what is adsorbed. Each fragment is alone in its cell on a clean face, where a film that grows is crowded and rough. Energies are electronic, with no zero-point energy unless they say so. The slab is Al32Rh32, with its lowest 32 atoms held, in a cell of 1.01 nm² by 22.5 Å, with a dipole correction. Its k-mesh is 2×2 shifted for structures and 3×3 for energies, which are extrapolated from a Gaussian smearing of 0.2 eV. Each energy had a search for lower electronic states. rev-vdW-DF2's also tested for a magnet, and the other methods have spin only where it found one. Free molecules and solids were relaxed in rev-vdW-DF2 too, in cells and meshes of their own, and each method has one cutoff for them and the slab. Atoms count as bonded within 1.22 times the sum of their covalent radii plus 0.1 Å, and hollows of different stacking aren't told apart. Wavenumbers are with the slab held still, so by the reduced mass the stretch of a bond to one of its atoms is too low, by up to about half where that atom is much the lighter.", "search": "The learned potential PET-MAD relaxed 112 starts, which were made by docking it at random sites. It then tried 64 changes to the lowest. Another learned potential relaxed 144 more starts. DFT relaxed 5 of the proposed structures.", "known_errors": ["Against 9 binding energies of H, O and small molecules on Ru, Rh and Ir, derived from measurements, the mean absolute error was 0.33 eV (29% of the mean size) in rev-vdW-DF2, 0.49 (43%) in r²SCAN+rVV10, 0.33 (29%) in optB88-vdW and 0.29 (25%) in RPBE. In rev-vdW-DF2, all of them were too strong. RPBE's error is mostly that of NH₃ and two alkanes, which it binds too weakly or not at all. In rev-vdW-DF2, 7 differences between them of over 0.2 eV (0.61 on average) were 25% off, and 100% had the right sign. So rev-vdW-DF2 missed our pass mark (0.2 eV and 25%, with differences under 50% off and 85% right in sign). Trends between faces are barely tested. No measured case had a halogen, a precursor or a large ligand, or was on Mo or a compound.", "A random 75 early fragments were searched again, about three times as hard and from another seed. In rev-vdW-DF2 that found a state over 0.1 eV lower (3% of a mean formation energy) in 6 of them, by at most 0.8 eV. The larger ones among them had had about 50 to 65 starts on PET-MAD, where later ones have 112."], "first_starts_that_became_something_else_on_PET-MAD": {"CHCHCCH*": 5, "cyclo[CCHCHCH]*": 3, "CHCCHC* + H*": 2}, "formation_energy_eV": {"reaction": "4 CH4(g) → CHCHCHC* + 6.5 H2(g)", "rev-vdW-DF2": 5.27, "r²SCAN+rVV10": 5.81, "optB88-vdW": 5.32, "RPBE": 6.55, "range": "1.28 eV, 22% of their mean size (0.54 eV without RPBE)", "signs": "agree"}, "in_rev-vdW-DF2": {"bonded": "C to 1 Al and 2 Rh; C to 1 Al and 1 Rh", "bonds_to_the_slab_Å": {"C1–Rh(s)": [1.98, 2.09], "C1–Al(s)": [2.15], "C6–Rh(s)": [2.14], "C6–Al(s)": [2.24]}, "own_bonds_Å": {"C1–C2": 1.39, "C2–H3": 1.1, "C2–C4": 1.42, "C4–H5": 1.1, "C4–C6": 1.39, "C6–H7": 1.11}, "bader_charge_e": -1.22, "bader_charges_e": {"C1": -0.7, "C2": -0.04, "H3": 0.05, "C4": -0.0, "H5": 0.04, "C6": -0.58, "H7": 0.01}, "work_function_eV": {"clean": 5.05, "with_it": 4.55}, "d_band_centre_of_the_bonded_atoms_when_clean_eV": -1.61, "largest_move_of_a_slab_atom_Å": 0.18, "wavenumbers_cm-1": "102 153 210 329 367 381 430 487 662 758 792 892 1026 1108 1182 1256 1381 1438 2822 3029 3047", "poses_and_their_eV_above_it_on_the_structures_mesh": [["C to 1 Al and 2 Rh; C to 1 Al and 1 Rh", 0.0], ["C to 2 Al and 2 Rh; C to 1 Rh", 0.07], ["C to 1 Al and 2 Rh; C to 1 Al; C to 1 Al and 1 Rh", 0.11], ["C to 1 Al and 2 Rh; C to 2 Al and 1 Rh", 0.13], ["C to 2 Al and 2 Rh; C to 1 Al and 2 Rh", 0.17]], "structure_Å": "C1 0.00 0.00 1.24; C2 -0.21 0.65 2.44; H3 -0.93 0.28 3.18; C4 0.62 1.78 2.68; H5 0.64 2.25 3.67; C6 1.44 2.22 1.65; H7 2.22 2.93 1.98; Al(s) -1.45 1.02 0.01; Rh(s) 1.38 0.91 -0.04; Rh(s) -0.33 -1.42 -0.11; Al(s) 0.32 3.37 0.08"}, "run_times": ["a search for a fragment's poses with the learned potential PET-MAD (71 atoms): 320 s on 16 vCPUs (AMD EPYC).", "relaxations with a learned potential, and not DFT (71 atoms): 18 s on one shared H100.", "rev-vdW-DF2 relaxation of a slab, 6 runs (64 to 71 atoms): 21 to 289 s each on 16 vCPUs (AMD EPYC, Intel Xeon).", "rev-vdW-DF2 single point on a slab, with a search for lower electronic states, 4 runs (64 to 71 atoms): 12 to 812 s each on 16 vCPUs (AMD EPYC, Intel Xeon).", "r²SCAN+rVV10 single point on a slab, with a search for lower electronic states, 2 runs (64 to 71 atoms): 55 to 307 s each on 16 vCPUs (AMD EPYC, Intel Xeon).", "optB88-vdW single point on a slab, with a search for lower electronic states, 2 runs (64 to 71 atoms): 19 to 36 s each on 16 vCPUs (AMD EPYC).", "RPBE single point on a slab, with a search for lower electronic states, 2 runs (64 to 71 atoms): 16 to 33 s each on 16 vCPUs (AMD EPYC).", "rev-vdW-DF2 force constants of an adsorbate by finite differences in the DFT code, 2 runs (71 atoms): 397 to 1,069 s each on 16 vCPUs (Intel Xeon)."]}